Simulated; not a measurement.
{"formula": "Cs3KCu2P2", "space_group": "Pm", "property": "electric field gradients and quadrupole couplings", "method": {"name": "r²SCAN+rVV10", "program": "dft", "known_error": "In our tests on 74 crystals, 83 quadrupole couplings of various elements lay typically 10% from the measured ones, and within 25% four times in five, though small ones can be far off."}, "notes": ["The gradients are for atoms at rest. Vzz is the tensor's principal value of largest size. A coupling is the size of eQVzz/h, for the isotope's tabulated quadrupole moment Q (Stone, IAEA, INDC(NDS)-0833, 2021). A site's number counts its element's sites in the structure's order."], "caution": "The crystal's structure or ground state is in some doubt; see the notes after the results.", "structure": {"cell": {"a": 6.188, "b": 6.039, "c": 6.971, "beta": 110.73}, "sites": [["Cs", "1a", 0, 0, 0], ["Cs", "1a", 0.3566, 0, 0.6801], ["Cs", "1b", 0.1039, 0.5, 0.3447], ["K", "1b", 0.7621, 0.5, 0.6584], ["Cu", "2c", 0.5543, 0.2451, 0.1825], ["P", "1a", 0.752, 0, 0.4148], ["P", "1b", 0.3843, 0.5, 0.9474]], "relaxed_in": "r²SCAN+rVV10", "starting_structure": "a calculated one from the Open Quantum Materials Database"}, "values": {"sites": {"Cs1": {"Vzz_1e21_V_per_m2": -9.7, "asymmetry": 0.44, "isotope": "133Cs", "quadrupole_coupling_size_MHz": 0.805, "highest_NQR_line_MHz": 0.169}, "Cs2": {"Vzz_1e21_V_per_m2": -4.02, "asymmetry": 0.28, "isotope": "133Cs", "quadrupole_coupling_size_MHz": 0.333, "highest_NQR_line_MHz": 0.071}, "Cs3": {"Vzz_1e21_V_per_m2": -8.37, "asymmetry": 0.2, "isotope": "133Cs", "quadrupole_coupling_size_MHz": 0.694, "highest_NQR_line_MHz": 0.148}, "K": {"Vzz_1e21_V_per_m2": 0.62, "asymmetry": 0.26, "isotope": "39K", "quadrupole_coupling_size_MHz": 0.908, "highest_NQR_line_MHz": 0.459}, "Cu": {"Vzz_1e21_V_per_m2": -10.8, "asymmetry": 0.1, "Vzz_axis": "towards a neighbouring P", "isotope": "63Cu", "quadrupole_coupling_size_MHz": 57.5, "highest_NQR_line_MHz": 28.8}, "P1": {"Vzz_1e21_V_per_m2": -0.77, "asymmetry": 0.56}, "P2": {"Vzz_1e21_V_per_m2": 2.03, "asymmetry": 0.18}}}, "ground_state": {"method": "r²SCAN+rVV10", "program": "dft", "energy_above_hull_meV_per_atom": 13, "magnetic_order": "none"}, "notes_on_the_results": {"notes": ["Among the atoms of Cu, Vzz lies along 2 different directions.", "By Löwdin's projections, Cu's d orbitals hold 9.75 electrons, and dxy + dx²−y² − (dxz + dyz)/2 − dz² is +0.13, with z along the axis of Vzz. These counts move charge from anions to cations, so they compare only between sites with like neighbours, and to about 0.03 electron. A positive imbalance makes Vzz more positive, but uneven p orbitals, which aren't counted, often outweigh it.", "The remaining notes are on the crystal's structure and ground state.", "The crystal's relaxation moved far from the starting structure.", "At its size, the gap in r²SCAN+rVV10 is typically 20 to 40% too narrow, by our tests, and can be under half the real one."]}, "run_times": {"this_property": ["r²SCAN+rVV10 single point with electric field gradients (8 atoms, 160 k-points): 40 s on 4 vCPUs (Intel Xeon).", "r²SCAN+rVV10 single point (8 atoms, 160 k-points): 48 s on 4 vCPUs (Intel Xeon).", "Together these used 5.9 vCPU-minutes."]}}